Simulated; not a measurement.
{"formula": "NaLiCO3", "space_group": "P-62m", "property": "large polarons", "method": {"name": "r²SCAN, by Fröhlich's model and Feynman's solution of it, from the band masses, the Born charges and the vibrations at Γ", "program": "dft", "known_error": "In our tests on six simple semiconductors and halides, the electrons' coupling lay within 20% of the value that follows from measurements in five (listed by Devreese, arXiv:cond-mat/0004497) and was half of it in CuCl (whose measured phonon we took from memory), and holes, edges of d or f bands and compounds of Pb, Bi or Po weren't tested."}, "notes": ["Masses are in electron masses, at the polar phonons' energy from each band edge, and α is the Fröhlich coupling. The model leaves out short-range forces, which can trap a carrier whatever its α.", "The remaining notes are on the crystal's structure and ground state.", "The gap in r²SCAN is typically 20 to 30% too narrow, by our tests."], "caution": "Some of these results are doubtful; see the notes after them.", "structure": {"cell": {"a": 8.305, "c": 3.316}, "sites": [["Na", "3f", 0.3476, 0, 0], ["Li", "3g", 0.7129, 0, 0.5], ["C", "1a", 0, 0, 0], ["C", "2d", "1/3", "2/3", 0.5], ["O", "3f", 0.8452, 0, 0], ["O", "6k", 0.2374, 0.4879, 0.5]], "relaxed_in": "r²SCAN", "starting_structure": "a calculated one from the Open Quantum Materials Database"}, "values": {"electron_frohlich_coupling": null, "electron_polaron_binding_meV": null, "electron_polaron_mass_m_e": null, "hole_frohlich_coupling": null, "hole_polaron_binding_meV": null, "hole_polaron_mass_m_e": null, "mean_longitudinal_polar_phonon_meV": null}, "ground_state": {"method": "r²SCAN", "program": "dft", "energy_above_hull_meV_per_atom": 13, "magnetic_order": "none"}, "notes_on_the_results": {"notes": ["A vibration at Γ is imaginary, at 58i cm⁻¹, so the crystal would distort. That vibration's kinetic energy is 74% O and 19% Na.", "ε∞ is 2.24. What follows is for the undistorted crystal, and leaves out any vibration that stays imaginary with the long wave's own field. By the others, 1/ε∞ − 1/ε₀, as a mean over directions, is 0.254. The longitudinal polar modes that screen most lie between 31 and 193 meV. One mean stands for them only roughly. Of all this, only ε∞ counts as a value.", "Electrons, at Γ: the conductivity mass is 0.65, and α uses ⟨√m⟩² = 0.65. Summed over the polar modes, α is 3.12, and with a mean phonon of 65 meV the length √(ħ/2mω) is 9.5 Å. The polaron is bound by 211 meV, and its mass is 1.3. None of these numbers for the electrons counts as a value, since the crystal would distort.", "Holes, at A: the conductivity mass is 7.5, and α uses ⟨√m⟩² = 9.5. Summed over the polar modes, α is 12.28, and with a mean phonon of 63 meV the length √(ħ/2mω) is 2.5 Å. The polaron is bound by 1180 meV, and its mass is 5800. With the band's anisotropy, the coupling is taken to add to the polaron's mass as α = 14.87 would in a round band. By direction and band, the masses run from about 5.6 to 61 or more, so one mass stands for them only roughly. The polaron's binding and mass are unsure, since so strongly coupled a carrier may well trap itself and hop, which a large polaron's model doesn't describe. None of these numbers for the holes counts as a value, since the crystal would distort.", "The remaining notes are on the crystal's structure and ground state.", "The crystal lies 13 meV per atom above another structure of this formula, a measured one (COD 2004377) in space group P1."]}, "run_times": {"this_property": ["r²SCAN DFPT Γ-point phonons, permittivity and Born charges with their ground state (18 atoms, 63 k-points, further k-points of its own for the field's response): 33 s on 16 vCPUs (Intel Xeon).", "r²SCAN single point with band energies, 2 runs (18 atoms, 63 k-points, bands at 42 k-points): 24 s each on 4 vCPUs (Intel Xeon).", "Together these used 12 vCPU-minutes."]}}